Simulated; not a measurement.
{"formula": "Sr2IrTaO6", "space_group": "C2/m", "property": "infrared spectrum", "method": {"name": "r²SCAN, from the harmonic vibrations at Γ and the Born charges", "program": "dft", "known_error": "In our tests of r²SCAN on 200 measured infrared and Raman lines of 41 crystals, half of the frequencies were within 1.6% and nine in ten within 7%, soft ones worst, but no intensity was compared with a measurement."}, "notes": ["By symmetry, the optical modes are 7Ag + 5Bg, seen in Raman spectra alone; and 6Au + 9Bu, seen in infrared spectra alone.", "Only a few kinds of bond are examined in naming a mode's motion, so it may also stretch others.", "The lines are at their harmonic, transverse frequencies. Stability away from Γ wasn't calculated. Intensities are areas, averaged over directions and for a mole of the formula as it's written. A relative one has the largest as 100, and is null where symmetry forbids the line. Brackets give the direction of the field that is absorbed. Only the main shares of the kinetic energy are given.", "The values leave out spin–orbit coupling.", "The remaining notes are on the crystal's structure and ground state.", "In our tests on compounds of Rh, Ir, Pd, Pt or Au with oxygen or a halogen, the gap in r²SCAN was typically 30 to 50% narrower than HSE06's, which may itself be too wide.", "With spin–orbit coupling a gap in r²SCAN is usually too narrow, so it needn't be nearer the real one than the gap without."], "caution": "Some of these results are doubtful; see the notes after them.", "structure": {"cell": {"a": 9.76, "b": 5.602, "c": 5.682, "beta": 125.62}, "sites": [["Sr", "4i", 0.2514, 0, 0.7546], ["Ir", "2a", 0, 0, 0], ["Ta", "2d", 0, 0.5, 0.5], ["O", "4i", 0.2545, 0, 0.3111], ["O", "8j", 0.0298, 0.2529, 0.7742]], "relaxed_in": "r²SCAN", "starting_structure": "a calculated one, made by putting other elements into a structure from the Materials Project or the Crystallography Open Database and relaxing it with the learned potential PET-OMat"}, "values": {"infrared_active_lines": 15, "strongest_line_cm-1": 602, "its_intensity_km_per_mol": 2508, "total_intensity_km_per_mol": 11501, "highest_polar_longitudinal_frequency_cm-1": 766, "lines": [{"frequency_cm-1": 53, "symmetry": "Bg", "relative_intensity": null, "raman_active": true, "kinetic_energy": "O 100%"}, {"frequency_cm-1": 79, "symmetry": "Bg", "relative_intensity": null, "raman_active": true, "kinetic_energy": "O 92%"}, {"frequency_cm-1": 119, "symmetry": "Au (∥ b)", "relative_intensity": 11, "raman_active": false, "kinetic_energy": "Sr 71%, Ir 16%"}, {"frequency_cm-1": 124, "symmetry": "Bu (⊥ b)", "relative_intensity": 10, "raman_active": false, "kinetic_energy": "Sr 72%, Ir 16%"}, {"frequency_cm-1": 132, "symmetry": "Bg", "relative_intensity": null, "raman_active": true, "kinetic_energy": "Sr 91%"}, {"frequency_cm-1": 134, "symmetry": "Ag", "relative_intensity": null, "raman_active": true, "kinetic_energy": "Sr 99%"}, {"frequency_cm-1": 140, "symmetry": "Ag", "relative_intensity": null, "raman_active": true, "kinetic_energy": "Sr 88%"}, {"frequency_cm-1": 142, "symmetry": "Bu (⊥ b)", "relative_intensity": 8, "raman_active": false, "kinetic_energy": "Sr 71%, Ir 18%"}, {"frequency_cm-1": 194, "symmetry": "Ag", "relative_intensity": null, "raman_active": true, "kinetic_energy": "O 87%"}, {"frequency_cm-1": 224, "symmetry": "Au (∥ b)", "relative_intensity": 7, "raman_active": false, "kinetic_energy": "Ta 59%, Ir 40%"}, {"frequency_cm-1": 228, "symmetry": "Bu (⊥ b)", "relative_intensity": 8, "raman_active": false, "kinetic_energy": "Ta 60%, Ir 38%"}, {"frequency_cm-1": 228, "symmetry": "Bu (⊥ b)", "relative_intensity": 8, "raman_active": false, "kinetic_energy": "Ta 60%, Ir 38%"}, {"frequency_cm-1": 280, "symmetry": "Au (∥ b)", "relative_intensity": 4, "raman_active": false, "kinetic_energy": "O 97%"}, {"frequency_cm-1": 284, "symmetry": "Au (∥ b)", "relative_intensity": 4, "raman_active": false, "kinetic_energy": "O 99%"}, {"frequency_cm-1": 317, "symmetry": "Bu (⊥ b)", "relative_intensity": 26, "raman_active": false, "kinetic_energy": "O 90%"}, {"frequency_cm-1": 339, "symmetry": "Au (∥ b)", "relative_intensity": 26, "raman_active": false, "kinetic_energy": "O 86%"}, {"frequency_cm-1": 346, "symmetry": "Bu (⊥ b)", "relative_intensity": 16, "raman_active": false, "kinetic_energy": "O 91%"}, {"frequency_cm-1": 354, "symmetry": "Bu (⊥ b)", "relative_intensity": 45, "raman_active": false, "kinetic_energy": "O 86%"}, {"frequency_cm-1": 370, "symmetry": "Bg", "relative_intensity": null, "raman_active": true, "kinetic_energy": "O 99%"}, {"frequency_cm-1": 388, "symmetry": "Ag", "relative_intensity": null, "raman_active": true, "kinetic_energy": "O 100%"}, {"frequency_cm-1": 390, "symmetry": "Ag", "relative_intensity": null, "raman_active": true, "kinetic_energy": "O 100%"}, {"frequency_cm-1": 602, "symmetry": "Au (∥ b)", "relative_intensity": 100, "raman_active": false, "kinetic_energy": "O 95%", "motion": "stretches Ir–O and Ta–O"}, {"frequency_cm-1": 602, "symmetry": "Bu (⊥ b)", "relative_intensity": 94, "raman_active": false, "kinetic_energy": "O 96%", "motion": "stretches Ir–O and Ta–O"}, {"frequency_cm-1": 616, "symmetry": "Bu (⊥ b)", "relative_intensity": 92, "raman_active": false, "kinetic_energy": "O 96%", "motion": "stretches Ir–O and Ta–O"}, {"frequency_cm-1": 756, "symmetry": "Ag", "relative_intensity": null, "raman_active": true, "kinetic_energy": "O 100%", "motion": "stretches Ir–O and Ta–O"}, {"frequency_cm-1": 759, "symmetry": "Bg", "relative_intensity": null, "raman_active": true, "kinetic_energy": "O 100%", "motion": "stretches Ir–O and Ta–O"}, {"frequency_cm-1": 843, "symmetry": "Ag", "relative_intensity": null, "raman_active": true, "kinetic_energy": "O 100%", "motion": "stretches Ta–O and Ir–O"}]}, "ground_state": {"method": "r²SCAN", "program": "dft", "energy_above_hull_meV_per_atom": 11, "magnetic_order": "none"}, "notes_on_the_results": {"notes": ["The second strongest line, at 602 cm⁻¹, is 94% as strong as the strongest, so a small error could make them change places.", "The Born charges, as means over directions and each element's atoms, are 2.63 for Sr, 1.98 for Ir, 8.16 for Ta and −2.57 for O. A line's dipole needn't follow from the mean Born charges, since their principal values run from −4.76 to −1.42 for O."]}, "run_times": {"this_property": ["r²SCAN DFPT Γ-point phonons, permittivity and Born charges with their ground state (10 atoms, 5×5×5 k-mesh, further k-points of its own for the field's response): 34 s on 16 vCPUs (AMD EPYC)."]}}